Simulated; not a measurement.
{"formula": "RbRuIrAs2", "space_group": "I-4m2", "property": "relaxed structure and formation energy", "method": {"name": "r²SCAN", "program": "our DFT code", "known_error": "On compounds other than oxides and halides in our tests, it missed measured formation enthalpies by 0.06 eV per atom and volumes by 1.6% on average. Its competing phases and elements may have used any of our builds. Put on one zero, their energies agreed within 0.13 meV per atom in nine of ten, but about one magnetic run in fifty ended in another state."}, "notes": ["A learned potential took the relaxation's first steps, and DFT finished it. No distortion of lower symmetry was looked for, except any that an order of spins or orbitals brings, so the crystal may be unstable against one.", "The values with spin–orbit coupling rest on a further run, with no atom moved. All the others leave it out. In our tests on six compounds, our DFT code and VASP differed by 0.01 eV per atom on average in the coupling's effect on the formation energy.", "The hull is built from a list of measured and predicted phases of these elements, in the same method. Most of those were relaxed by a learned potential and then loosely by DFT, which in a few left the potential's cell as it was.", "In our tests the cohesive energies of 22 transition metals missed by 0.4 eV per atom on average, and a compound carries its elements' errors in proportion.", "The states at the Fermi level are averaged over about 0.1 eV.", "Our list of phases has no other structure of this formula, so none was compared."], "structure": {"cell": {"a": 4.054, "c": 13.965}, "sites": [["Rb", "2a", 0, 0, 0], ["Ru", "2c", 0, 0.5, 0.25], ["Ir", "2d", 0, 0.5, 0.75], ["As", "4e", 0, 0, 0.3454]], "relaxed_in": "r²SCAN", "before_relaxation": {"source": "a calculated one from the Open Quantum Materials Database", "space_group": "I-4m2", "cell": {"a": 4.079, "c": 14.123}, "sites": [["Rb", "2a", 0, 0, 0], ["Ru", "2c", 0, 0.5, 0.25], ["Ir", "2d", 0, 0.5, 0.75], ["As", "4e", 0, 0, 0.3461]]}}, "values": {"formation_energy_eV_per_atom": -0.569, "energy_above_hull_meV_per_atom": 0, "cohesive_energy_eV_per_atom": 4.55, "band_gap_eV": 0.0, "states_at_fermi_level_per_eV_per_atom": 0.23, "unenhanced_sommerfeld_coefficient_mJ_per_K2_per_mol_of_atoms": 0.54, "density_g_per_cm3": 7.65, "volume_Å3_per_atom": 22.95, "magnetic_order": "none", "formation_energy_with_spin_orbit_eV_per_atom": -0.557, "band_gap_with_spin_orbit_eV": 0.0, "states_at_fermi_level_with_spin_orbit_per_eV_per_atom": 0.24, "dimensions_of_bonding": 3, "is_polar": false, "nearest_neighbours_Å": {"Ir–As": 2.43, "Ru–As": 2.43, "Rb–As": 3.59}, "neighbours": {"Rb": "8 As at 3.59 Å [RbAs₈ cube]", "Ru": "4 As at 2.43 Å and 4 Ir at 2.87 Å [RuAs₄ tetrahedron]", "Ir": "4 As at 2.43 Å and 4 Ru at 2.87 Å [IrAs₄ tetrahedron]", "As": "2 Ru at 2.43 Å, 2 Ir at 2.43 Å and 4 Rb at 3.59 Å"}, "lowest_mixture_of_other_formulas": [{"formula": "RbIr2As2", "space_group": "I4/mmm", "share_of_atoms": 0.5, "formation_energy_eV_per_atom": -0.545, "structure_is_from": "the Materials Project"}, {"formula": "RbRu2As2", "space_group": "I4/mmm", "share_of_atoms": 0.5, "formation_energy_eV_per_atom": -0.483, "structure_is_from": "the Materials Project"}], "energy_above_that_mixture_meV_per_atom": -55}, "notes_on_the_results": {"notes": ["Through its 4 As, Ru shares edges with 4 Ir, and corners with 4 Ru (Ru–As–Ru 113°). Through its 4 As, Ir shares edges with 4 Ru, and corners with 4 Ir (Ir–As–Ir 113°). That count leaves out Rb.", "The formation energy is relative to bcc Rb, hcp Ru, fcc Ir and black As (not its usual form).", "The relaxed crystal is itself among the listed phases, one from OQMD.", "No lower state came from starting with parallel spins.", "Its electrons could fill whole bands, but these overlap the next by at least 1.12 eV."]}, "run_times": {"relaxation_and_ground_state": ["The learned potential PET-MAD, first guess at the structure, which DFT may not use (5 atoms): 12 s on 4 vCPUs (Intel Xeon).", "Our DFT code, r²SCAN single point, 5 runs (5 atoms): from 11 s (288 k-points, light settings) to 20 s (800 k-points) on 4 vCPUs (Intel Xeon), summing to 80 s.", "Our DFT code, r²SCAN relaxation (5 atoms, 400 k-points, 6 steps): 30 s on 4 vCPUs (Intel Xeon).", "Our DFT code, r²SCAN single point with band energies (5 atoms, 400 k-points, bands at 172 k-points): 33 s on 4 vCPUs (Intel Xeon).", "Our DFT code, r²SCAN single point with density of states (5 atoms, 147 k-points, 1,176-point k-mesh for the density of states): 21 s on 4 vCPUs (Intel Xeon).", "Our DFT code, r²SCAN+SOC single point with density of states (5 atoms, 147 k-points, 1,176-point k-mesh for the density of states): 18 s on 16 vCPUs (Intel Xeon).", "Together these used 17 vCPU-minutes."]}}